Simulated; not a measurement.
{"formula": "CrFe8", "space_group": "I4/mmm", "property": "magnetocrystalline anisotropy and orbital moments", "method": {"name": "r²SCAN with spin–orbit coupling, in the projected form, by second variation, summed by tetrahedra, without the spins' canting", "program": "dft", "known_error": "On 20 ferromagnetic metals in our tests, given their measured structures and orders, it had the measured easy direction for 16 and the anisotropy constant within a factor of two for 10, but another order can reverse its sign. r²SCAN has no unique form for spins that can tilt. On 60 random magnets with small cells, in the DFT code but with smearing, older PAW data and coarser k-meshes, the spin–orbit part in its multicollinear form, which we trust less, differed from the projected form's by a median of 21%, and had the other sign for 6."}, "notes": ["The anisotropy field is 2K/M, the magnetic hardness is √(K/μ₀M²), and the bound on the energy product is for a coercivity as large as that field.", "The anisotropy is for 0 K, and includes the dipolar energy. We haven't tested the orbital moments against measurements.", "The remaining notes are on the crystal's structure and ground state.", "r²SCAN puts the magnetic metals Cr, Fe and Co too low in energy beside many of their compounds, so one that has been made can seem unstable, most of all where that element is among its competing phases.", "r²SCAN can give a metal moments that are too large, or that the real one lacks, and can choose the wrong order."], "values": {"anisotropy_constant_MJ_per_m3": 0.49, "anisotropy_energy_meV_per_magnetic_atom": 0.036, "easy_axis": "c", "direction_is_clear_of_the_k_point_error": true, "anisotropy_field_T": 0.63, "magnetic_hardness_parameter": 0.4, "bound_on_the_energy_product_kJ_per_m3": 662, "spin_magnetisation_T": 1.95, "orbital_moments_μB": {"spins along c": {"Cr": -0.02, "Fe1": 0.049, "Fe2": 0.049}, "spins along a": {"Cr": -0.018, "Fe1": 0.048, "Fe2": 0.05}}}, "structure": {"cell": {"a": 8.553, "c": 2.891}, "sites": [["Cr", "2a", 0, 0, 0], ["Fe", "8h", 0.3317, 0.3317, 0], ["Fe", "8i", 0.3338, 0, 0]], "relaxed_in": "r²SCAN", "starting_structure": "a calculated one from the Alexandria database"}, "ground_state": {"method": "r²SCAN", "program": "dft", "energy_above_hull_meV_per_atom": 20, "magnetic_order": "ferrimagnetic"}, "notes_on_the_results": {"notes": ["In the calculated order, spins are parallel out to 2.48 Å, and opposed in all of the Cr–Fe1 pairs at 2.50 Å and in none of the Fe1–Fe2 pairs at 2.84 Å. An element's sites are numbered as they come in the structure. The real crystal's pattern can be another.", "Spin–orbit coupling is added to the collinear state by second variation. In r²SCAN the spin moments within atomic spheres are Cr −2.56, Fe1 2.70, Fe2 2.67 μB. The magnetic atoms are taken to be those of Cr, Fe1 and Fe2.", "The easy axis is c. Spins at right angles to it, along a, cost 0.0360 meV per magnetic atom more, so K = 0.49 MJ/m³, to within about 0.02 from the k-points and how they are summed.", "In meV per magnetic atom, the energy along a less that along c is made of +0.0132 from spin–orbit coupling in second variation with smearing, +0.0027 from removing the smearing and +0.0201 from the dipolar fields between the atoms (without a sample's shape). Half the change in each element's spin–orbit energy is Cr +0.0062, Fe +0.0067. That splits what two elements cause together equally between them, and would add up to the first part if second order were exact.", "Orbital moments are means over a site's atoms, projected on orthogonalised (Löwdin) atomic orbitals, in second variation, and positive where parallel to the atom's spin.", "The dipolar part is summed over the spin density of the run without spin–orbit coupling. It leaves out each atom's field on itself, taking an atom to be all the points that lie nearest to it. With touching spheres as the atoms, it would be +0.0198 meV per magnetic atom, in place of +0.0201.", "In its projected form, r²SCAN sees the spin density only along the direction that is being tested, so a tilt of the spins away from that direction has no exchange field. Symmetry lets the spins cant when they lie along some of these directions. The projected form leaves out the energy of that canting, which can exceed the whole anisotropy, and reverse its sign.", "The finest k-mesh has 3,000 points. The directions' energies are summed on it by tetrahedra, which have no smearing but converge more slowly with the k-mesh. The density, the spin and orbital moments and the elements' shares have a Gaussian smearing of 0.1 eV. The PAW data and the cutoff, of 561 eV, are the defaults of the DFT code."]}, "run_times": {"this_property": ["r²SCAN single point (9 atoms, 375 k-points, spin-polarised): 31 s on 4 vCPUs (Intel Xeon).", "NumPy and SciPy, dipolar sum over the spin density: 8 s on 4 vCPUs (Intel Xeon).", "r²SCAN single point with force-theorem magnetic anisotropy, continued from the converged state (9 atoms, 375 k-points, 3,000-point k-mesh for the non-self-consistent bands, spin-polarised): 5.4 min on 4 vCPUs (Intel Xeon).", "Together these used 24 vCPU-minutes."]}}